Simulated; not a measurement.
{"formula": "Ag2PdO2", "space_group": "Immm", "property": "each d shell's own U and V, and the gap and moments with them", "method": {"name": "linear response for U and V, starting from the crystal as relaxed in r²SCAN", "program": "dft", "settings": {"element": "Pd"}, "run_in": "PBEsol+U+V", "as_run": ["The DFT code calculated U and V by linear response in PBEsol, without spin and with no atom moved, and repeated that until they were self-consistent."], "by_quantity": ["band gap: PBEsol with its own U and V"], "in_general": "U, the repulsion within a d shell, and V, that with the ligands' p shells, come from their occupations' response to shifted levels, self-consistently in PBEsol, on the ground state's structure and magnetic order. A U belongs to its functional and orbitals, here the 2+ ions'. Gaps missed measured ones by 0.7 eV on average. A 3d oxide's valence top can be falsely O p, as in LiCoO₂. The DFT code calculates the states, their responses and each U and V. Our own scripts take means, gaps and orbitals' shares from its outputs, and the middle of any V that it gives only as a range.", "caveats": ["U and V are calculated, but the orbitals on which they act were chosen here partly for giving gaps nearer to some measured ones, perhaps including this crystal's."]}, "notes": ["The DFT code calculated U and V by linear response in PBEsol, without spin and with no atom moved, and repeated that until they were self-consistent.", "The d shell is full on Ag, which gets no U, since a full shell barely responds."], "values": {"mean_U_by_linear_response_in_eV": 6.94, "mean_V_to_the_ligands_by_linear_response_in_eV": 0.78, "band_gap_by_PBEsol+U+V_in_eV": 0, "largest_moment_of_an_atom_by_PBEsol+U+V_in_μB": 0, "d_share_of_the_valence-band_top_by_PBEsol+U+V_in_%": null}, "structure": {"cell": {"a": 3.01, "b": 4.554, "c": 9.938}, "sites": [["Ag", "4i", 0, 0, 0.3576], ["Pd", "2a", 0, 0, 0], ["O", "4j", 0.5, 0, 0.1392]], "relaxed_in": "r²SCAN", "starting_structure": "a measured one from the Crystallography Open Database"}, "notes_on_the_results": {"notes": ["U: Pd 6.94 eV. V: Pd–O 0.78 eV at 2.04 Å.", "Raising the d levels of one Pd atom drives electrons out of its shell at 0.199 per eV with the potential held, and at 0.0855 once the other electrons have responded. U is roughly the difference of those two rates' reciprocals.", "Occupations of the natural d orbitals, out of 1: Pd, 8.62 electrons, 0.99 × 3, 0.90, 0.45 of each spin.", "Band gap: U and V, the same U alone and plain PBEsol all give none.", "Within 0.3 eV of the Fermi level the states are 39% Ag d, 33% O p, 8% Pd d and 20% other orbitals. Here d is counted on the 2+ ions' orbitals, and the other orbitals are all the rest, such as s bands and the other cations' empty shells.", "The run has no spin, as the ground state has no moments, so its U can't open a Mott gap."]}, "run_times": {"this_calculation": ["PBEsol+U+V self-consistent Hubbard parameters by DFPT with ground states and bands (5 atoms, 243 k-points, 9-point q-mesh): 3.8 min on 4 vCPUs (AMD EPYC)."]}}